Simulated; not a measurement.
{"formula": "PrAg2Si2", "space_group": "I4/mmm", "property": "plasma frequency and Fermi velocity", "method": {"name": "r²SCAN", "program": "Our DFT code and BoltzTraP2 26.3.1", "known_error": "In our tests on 28 metals, its plasma frequencies missed the measured ones by 13% in the median and were mostly too high, most of all in the magnets Fe and FeSn, at 1.7 and 2.6 times the measured."}, "notes": ["BoltzTraP2 interpolated the bands from 187 irreducible k-points. The sums over the Fermi surface are at 300 K, without spin–orbit coupling. The plasma frequency is Drude's, unscreened. All electrons are taken to have one mean free path λ, which isn't calculated. Correlations that make electrons heavier are left out.", "The remaining notes are on the crystal's structure and ground state.", "Pr is calculated as trivalent, with its 4f electrons held in the core, so their moment and levels are left out. Its PAW file is pslibrary's, regenerated with an added f projector that was set by agreement with VASP."], "structure": {"cell": {"a": 4.258, "c": 10.658}, "sites": [["Pr", "2a", 0, 0, 0], ["Ag", "4d", 0, 0.5, 0.25], ["Si", "4e", 0, 0, 0.3905]], "relaxed_in": "r²SCAN", "starting_structure": "a measured one from the Crystallography Open Database"}, "values": {"plasma_frequency_eV": 4.45, "rms_fermi_velocity_1e5_m_per_s": 7.9, "resistivity_times_mean_free_path_1e-16_ohm_m2": 20.6, "lowest_plasma_frequency_eV": 4.17, "highest_plasma_frequency_eV": 4.58, "resistivity_times_mean_free_path_along_best_axis_1e-16_ohm_m2": 19.8, "resistivity_times_mean_free_path_along_worst_axis_1e-16_ohm_m2": 21.0}, "ground_state": {"method": "r²SCAN", "program": "our DFT code", "energy_above_hull_meV_per_atom": 0, "magnetic_order_without_4f_moments": "none"}, "notes_on_the_results": {"notes": ["The plasma frequency is 4.58 eV in the ab plane and 4.17 along c, with a root mean square of 4.45. On their own k-mesh, these sums have 0.23 states per eV and atom at the Fermi level.", "The resistivity times λ is 21.0 × 10⁻¹⁶ Ω m² in the ab plane and 19.8 along c, with a harmonic mean of 20.6."]}, "run_times": {"this_property": ["Our DFT code, r²SCAN single point with band energies, 3 runs (5 atoms, 512 k-points): from 10 s (bands at 89 k-points) to 17 s (bands at 320 k-points) on 4 vCPUs (AMD EPYC), summing to 38 s.", "BoltzTraP2, band interpolation and Boltzmann transport, 2 runs (5 atoms, 3 bands): 7 s (89 irreducible k-points) and 7 s (187 irreducible k-points) on 4 vCPUs (AMD EPYC).", "Together these used 3.5 vCPU-minutes."]}}